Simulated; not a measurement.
{"formula": "NdNpO2I2", "space_group": "P4mm", "property": "relaxed structure and formation energy", "method": {"name": "r²SCAN+rVV10", "program": "our DFT code", "known_error": "On compounds of Pa to Cm in our tests, with or without rVV10, it missed over 50 measured formation enthalpies by 0.07 to 0.08 eV per atom and 147 volumes by 2.2% on average."}, "notes": ["The hull is built from a list of measured and predicted phases of these elements, in the same method. Most of those were relaxed by a learned potential and then loosely by DFT, which in a few left the potential's cell as it was.", "A label such as I1 counts that element's sites, in the structure's order.", "Our list of phases has no other structure of this formula, so none was compared.", "Nd is calculated as trivalent, with its 4f electrons held in the core, so their moment and levels are left out. Its PAW file is pslibrary's, regenerated with an added f projector that was set by agreement with VASP.", "Holding 4f in the core leaves false steps in formation energy from one lanthanide to the next. In our tests against measurement, and relative to La₂O₃, the sesquioxides in plain r²SCAN are bound too weakly by 0.4 eV for each Pr, 0.25 for Nd and 0.1 for Sm, and too strongly by up to 0.1 for Tb to Er and 0.2 for Tm. Gd's and Lu's, with 4f in the valence, are 0.15 and 0.2 too weak on that scale. The steps are smaller in alloys. The energy above the hull mostly cancels these steps. A frozen 4f shell overstates the lanthanides' contraction. In our r²SCAN tests against measured cells, insulators' volumes were typically 2% too large with Pr or Nd and 1 to 2% too small with Dy to Tm, against 0.5% too large with Y, La or Lu.", "A partly filled 5f shell has several states in r²SCAN, and a calculation can end in one that is up to 0.1 eV per atom above the lowest, with another gap and another ranking of the magnetic orders.", "The moments on neptunium are the spins alone, without the orbital moment, which opposes the spin and is usually as large or larger. The real moments on neptunium, and their order, may be quite different, or they may vanish.", "Neptunium has no stable isotope, so this crystal is radioactive.", "Its gap is called direct or indirect in the zone of the magnetic cell, which is twice as large as the crystal's primitive cell and folds its bands. r²SCAN puts the filled 5f levels of neptunium too high and the empty ones too low, so the real gap may be much wider than r²SCAN's, as it was by 1.5 to 2 eV in our tests of three dioxides.", "r²SCAN+rVV10 can choose the wrong magnetic order, or give one to a crystal that really has none."], "values": {"formation_energy_eV_per_atom": -2.823, "energy_above_hull_meV_per_atom": 27, "band_gap_eV": 1.33, "gap_is_direct": false, "least_direct_gap_eV": 1.36, "density_g_per_cm3": 7.37, "volume_Å3_per_atom": 25.07, "magnetic_order_without_4f_moments": "antiferromagnetic", "kind_of_order_is_decided_in_this_method": true, "net_moment_without_4f_moments_μB_per_formula_unit": 0.0, "dimensions_of_bonding": 2, "is_polar": true, "nearest_neighbours_Å": {"Nd–O": 2.34, "Np–O": 2.36, "Np–I": 3.38, "Nd–I": 3.42}, "neighbours": {"Nd": "4 O at 2.34 Å and 4 I at 3.42 Å [NdO₄I₄ square antiprism; 1 more I at 4.19 Å]", "Np": "4 O at 2.36 Å and 4 I at 3.38 Å [NpO₄I₄ square antiprism]", "O": "2 Nd at 2.34 Å and 2 Np at 2.36 Å", "I1": "4 Np at 3.38 Å", "I2": "4 Nd at 3.42 Å"}, "shortest_distances_of_other_pairs_Å": {"Nd–Np": 3.72}, "lowest_mixture_of_other_formulas": [{"formula": "NdOI", "space_group": "P4/nmm", "share_of_atoms": 0.5, "formation_energy_eV_per_atom": -2.989, "structure_is_from": "the Materials Project"}, {"formula": "NpOI", "space_group": "P4/nmm", "share_of_atoms": 0.5, "formation_energy_eV_per_atom": -2.71, "structure_is_from": "the Materials Project"}], "energy_above_that_mixture_meV_per_atom": 27}, "structure": {"cell": {"a": 4.05, "c": 9.172}, "sites": [["Nd", "1a", 0, 0, 0], ["Np", "1b", 0.5, 0.5, 0.2597], ["O", "2c", 0.5, 0, 0.1283], ["I", "1a", 0, 0, 0.4563], ["I", "1b", 0.5, 0.5, 0.796]], "relaxed_in": "r²SCAN+rVV10", "before_relaxation": {"source": "a calculated one from the Open Quantum Materials Database", "space_group": "P4mm", "cell": {"a": 4.083, "c": 9.272}, "sites": [["Nd", "1a", 0, 0, 0], ["Np", "1b", 0.5, 0.5, 0.2568], ["O", "2c", 0.5, 0, 0.1267], ["I", "1a", 0, 0, 0.4587], ["I", "1b", 0.5, 0.5, 0.7975]]}}, "notes_on_the_results": {"notes": ["DFT reaches this structure both by itself and after a learned potential has taken the relaxation's first steps. No distortion of lower symmetry was looked for, except any that an order of spins or orbitals brings, so the crystal may be unstable against one.", "Through its 4 O and 4 I, Nd shares faces with 4 Nd, edges with 4 Np, and corners with 4 Nd. Through its 4 O and 4 I, Np shares faces with 4 Np, edges with 4 Nd, and corners with 4 Np.", "The strongest bonds, judged by their lengths, form layers, and the shortest contact between those is I–I at 4.23 Å.", "The formation energy is relative to double hcp Nd, α-Np, O₂ molecules and solid I₂.", "Its bands and formation energy have no values with spin–orbit coupling, since VASP, which has to add it for this crystal, doesn't find our DFT code's gap, or its lack of one."]}, "run_times": {"relaxation_and_ground_state": ["The learned potential PET-OMat, first guess at the structure, which DFT may not use (6 atoms): 7 s on 4 vCPUs (Intel Xeon).", "Our DFT code, r²SCAN+rVV10 single point, 23 runs (spin-polarised): from 44 s (6 atoms, 64 k-points) to 3.5 min (12 atoms, 100 k-points, light settings) on 4 vCPUs (Intel Xeon), summing to 33 min.", "Our DFT code, r²SCAN+rVV10 single point, 4 runs (12 atoms, spin-polarised): from 28 s to 39 s (both of those: 128 k-points) on 16 vCPUs, summing to 2.3 min.", "Our DFT code, r²SCAN+rVV10 relaxation, 6 runs (spin-polarised): from 30 s (12 atoms, 120 k-points, 2 steps) to 3.2 min (12 atoms, 32 k-points, 9 steps) on 16 vCPUs, summing to 8.4 min.", "Our DFT code, r²SCAN+rVV10 relaxation (6 atoms, 100 k-points, spin-polarised, 5 steps): 3.0 min on 4 vCPUs (Intel Xeon).", "Our DFT code, r²SCAN+rVV10 single point with band energies, 2 runs (12 atoms, 128 k-points, spin-polarised): 25 s (bands at 58 k-points) and 58 s (bands at 36 k-points) on 16 vCPUs."]}}